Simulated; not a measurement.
{"formula": "TbPtSi", "space_group": "Pnma", "property": "orbital make-up of the electronic states", "method": {"name": "r²SCAN, with Löwdin's projections of the states", "program": "our DFT code", "known_error": "In our tests on 61 crystals, our DFT code and VASP agreed within 0.05 eV on a centre and 1 point on a share nine times in ten, but another choice of orbitals often changes a share by 10 to 60% of itself, and typically moves a centre by 0.1 eV, or by 0.3 for an early metal's d and 0.7 for a metal's p."}, "notes": ["Our DFT code projects the states on free atoms' orbitals, made orthogonal by Löwdin's method, and our own script averages over energy, so counts and shares are approximate.", "A shell's centre is the mean energy of the middle 80% of its filled states, over all its element's atoms, and its marks are the means around their 10% and 90% points. Its count includes its share of the bonds, so a formally empty shell has one too.", "Energies are from the Fermi level, and states are counted down to −12 eV, or −17 for Tb 5d and Si 3p. A shell may have gaps between its marks, so its centre is a mean and needn't be a level. Weight in a distant band can pull a mark far out, and the centre too.", "Densities of states are of both spins, and are converged to about 5%, except beside narrow peaks and in dips. Those at the Fermi level are averaged over about 0.1 eV, so beside a steep edge they take in its tail.", "The rest of the states lies in shells that aren't named, such as most elements' outer s, or in no orbital, as between the atoms. Most metals' empty p shells aren't projected on, so their neighbours' counts and shares take in part of that weight.", "The d shell of Tb is wide enough to take in part of the neighbours' states, so its weight in the filled states and at the Fermi level can be too high.", "These states are calculated without spin–orbit coupling, which would split Pt 5d.", "The remaining notes are on the crystal's structure and ground state.", "A real form can lie above another if it is made at high pressure or temperature. DFT can also misrank two forms, as r²SCAN puts rutile above anatase, and hcp Co above bcc.", "Tb is calculated as trivalent, with its 4f electrons held in the core, so their moment and levels are left out. Its PAW file is pslibrary's, regenerated with an added f projector that was set by agreement with VASP.", "The ground state's values with spin–orbit coupling are our DFT code's without it, plus the changes that VASP finds in r²SCAN, since our DFT code can't add it with our PAW files that hold 4f electrons in the core."], "structure": {"cell": {"a": 7.037, "b": 4.285, "c": 7.445}, "sites": [["Tb", "4c", 0.004, 0.25, 0.201], ["Pt", "4c", 0.3005, 0.25, 0.9154], ["Si", "4c", 0.1861, 0.25, 0.5877]], "relaxed_in": "r²SCAN", "starting_structure": "a calculated one from the Materials Project"}, "values": {"filled_shells": {"Tb 5d": {"electrons_per_atom": 2.2, "centre_eV": -2.98, "lower_mark_eV": -7.5, "upper_mark_eV": -0.4}, "Pt 5d": {"electrons_per_atom": 8.9, "centre_eV": -3.96, "lower_mark_eV": -5.4, "upper_mark_eV": -2.2}, "Si 3p": {"electrons_per_atom": 3.0, "centre_eV": -3.31, "lower_mark_eV": -5.9, "upper_mark_eV": -0.6}}, "states_at_the_fermi_level_per_eV_per_atom": 0.42, "mean_states_per_eV_per_atom_in_ranges_from_the_fermi_level": {"−1.5 to 0 eV": 0.57, "−0.3 to 0 eV": 0.45, "0 to 0.3 eV": 0.35, "0 to 1.5 eV": 0.43}, "shares_at_the_fermi_level_percent": {"Tb 5d": 39, "Si 3p": 30, "Pt 5d": 20, "the rest": 11}, "states_at_the_fermi_level_per_eV_per_atom_of_its_element": {"Tb 5d": 0.49, "Pt 5d": 0.25, "Si 3p": 0.38}}, "ground_state": {"method": "r²SCAN", "program": "our DFT code", "energy_above_hull_meV_per_atom": 11, "magnetic_order_without_4f_moments": "none"}, "notes_on_the_results": {"notes": ["Within 1.5 eV of the Fermi level the density of states, per eV and atom and averaged over about 0.1 eV, is highest (0.89) at +1.25 eV. Within 1.5 eV of the Fermi level it is lowest (0.22) at +0.70 eV.", "The remaining notes are on the crystal's structure and ground state.", "The crystal lies 11 meV per atom above another structure of this formula, one from Alexandria in space group Imm2."]}, "run_times": {"this_property": ["Our DFT code, r²SCAN single point with density of states (12 atoms, 200 k-points, 1,350-point k-mesh for the density of states): 28 s on 16 vCPUs (AMD EPYC)."]}}